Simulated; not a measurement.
{"material": "amorphous Ta₀.₉Lu₀.₁O₂.₄ on GaN", "family": "amorphous insulators on GaN and silicon carbide", "design": {"channel": "GaN", "host": "Ta", "guest": "Lu", "share": 0.1, "nitrogen": 0}, "what": "one cell of amorphous Ta₀.₉Lu₀.₁O₂.₄", "formula": "Lu3Ta27O72", "method": "Quenched from the melt with the learned potential PET-MAD, which also gave the vibrations, and relaxed with its cell in r²SCAN (our DFT code). The gap with vibrations is from one snapshot, so its difference from the gap at rest is noisy. A gap is at Γ. It passes over one filled level for every 20 anions, and up to as many empty ones that are spread over fewer than ten atoms. The optical permittivity is from r²SCAN in VASP.", "check_against_measurements": {"summary": "Barriers for holes were compared with 18 photoemission values from three groups, mostly of simple oxides on GaN. A change of insulator within one group's values was 0.63 eV off, against 1.03 eV for predicting no change, but among the metal oxides alone it was hardly better than predicting no change. Barriers for electrons failed the same check (1.6 eV off, no better than no change), and oxynitrides, the interface's own dipole and the other properties are unchecked.", "properties": {"barrier for holes": {"bar": "missed, with an error in a change of 0.63 eV, where 0.5 was allowed and predicting no change gives 1.03", "least_change_taken_as_resolved": "0.65 eV"}}, "failed": {"barrier for electrons": "an error in a change of 1.63 eV, against a bar of 0.50 and 1.60 for predicting no change"}}, "known_limit": "Against 12 measured cases on GaN and SiC, ten of this method's conduction edges were within about 0.8 eV, as often high as low. MgO's was about 3 eV too low, and that of an oxide of Al and Ti 1.5 eV too high. So a change in the barrier for electrons between insulators was no better than predicting none.", "caveats": ["By our own rule, a cell is partly crystallised if its cations' strongest Bragg peak is over half a perfect crystal's. Glassy ones have 0.15 to 0.4 of it, and some lie between.", "The hybrid's gaps of these glasses can miss those of real films by about 2 eV either way. Silica's is 9.9 eV against a measured 8.9 (Afanas'ev and Stesmans, 2000), and MgO's barriers on GaN are 2.3 eV for holes and 0.1 for electrons, against a measured 1.2 and 2.8 (Supardan and colleagues, 2019)."], "quench_ps": 13.8, "partly_crystallised": false, "density_g_cm3": 7.006, "optical_permittivity_zz": 3.865, "gap_ev": {"r2scan": 4.032, "hse06": 5.121, "dielectric_dependent_pbe0": 5.972, "dielectric_dependent_pbe0_with_vibrations": 5.833}, "cations": {"Lu": {"anions_around": 6.333, "median_bond_angstrom": 2.254}, "Ta": {"anions_around": 5.407, "median_bond_angstrom": 1.952}}, "largest_force_left_ev_angstrom": 0.023, "structure_from_learned_potential": {"lattice_angstrom": [[11.533, 0.0, 0.0], [0.0, 11.533, 0.0], [0.0, 0.0, 11.533]], "sites_fractional": [["Lu", 0.9497, 0.4072, 0.5136], ["O", 0.4559, 0.111, 0.2611], ["Ta", 0.2139, 0.3206, 0.6237], ["O", 0.6236, 0.624, 0.379], ["Ta", 0.5269, 0.373, 0.6612], ["O", 0.983, 0.8876, 0.7635], ["O", 0.6125, 0.247, 0.7185], ["Ta", 0.3888, 0.0415, 0.6231], ["O", 0.3863, 0.9887, 0.1046], ["O", 0.3901, 0.8611, 0.8861], ["O", 0.6034, 0.3164, 0.5077], ["Ta", 0.6033, 0.5746, 0.9107], ["O", 0.826, 0.3289, 0.1269], ["O", 0.5805, 0.4713, 0.7812], ["O", 0.6386, 0.4594, 0.0448], ["Ta", 0.8364, 0.4083, 0.9901], ["Ta", 0.1084, 0.6414, 0.3452], ["Ta", 0.6522, 0.4743, 0.4405], ["Lu", 0.3091, 0.5274, 0.0967], ["Ta", 0.1315, 0.2907, 0.9455], ["O", 0.8445, 0.8809, 0.5637], ["O", 0.9666, 0.6732, 0.6295], ["O", 0.8698, 0.317, 0.662], ["O", 0.7528, 0.3182, 0.8804], ["O", 0.4562, 0.1416, 0.5075], ["O", 0.7763, 0.5721, 0.9189], ["O", 0.2542, 0.0511, 0.3794], ["O", 0.9901, 0.6055, 0.8489], ["O", 0.5145, 0.5003, 0.5432], ["Ta", 0.565, 0.7798, 0.3882], ["O", 0.2001, 0.9275, 0.9734], ["O", 0.161, 0.2928, 0.7846], ["Ta", 0.9971, 0.8285, 0.5823], ["Ta", 0.0916, 0.6117, 0.7274], ["O", 0.1464, 0.9706, 0.1802], ["O", 0.63, 0.8412, 0.5164], ["O", 0.0035, 0.5334, 0.3848], ["Ta", 0.3771, 0.7039, 0.8646], ["Ta", 0.5374, 0.0902, 0.1045], ["O", 0.4101, 0.3596, 0.0866], ["Ta", 0.778, 0.2236, 0.7443], ["O", 0.2413, 0.1601, 0.9628], ["O", 0.3333, 0.0546, 0.7727], ["Ta", 0.1232, 0.108, 0.4656], ["O", 0.0772, 0.7168, 0.2029], ["O", 0.6115, 0.2312, 0.1474], ["O", 0.2307, 0.6264, 0.8166], ["O", 0.0698, 0.212, 0.0949], ["O", 0.8802, 0.2966, 0.3782], ["Ta", 0.889, 0.9502, 0.8729], ["O", 0.1021, 0.467, 0.6481], ["O", 0.5375, 0.9891, 0.6585], ["O", 0.5484, 0.7007, 0.828], ["O", 0.8587, 0.1093, 0.2034], ["O", 0.0802, 0.2619, 0.5253], ["Ta", 0.5274, 0.2096, 0.3834], ["O", 0.783, 0.4934, 0.5198], ["O", 0.6764, 0.1516, 0.3554], ["O", 0.4635, 0.5396, 0.217], ["Ta", 0.3262, 0.0238, 0.9358], ["Ta", 0.9121, 0.6674, 0.9942], ["O", 0.4574, 0.9036, 0.3443], ["O", 0.2799, 0.8122, 0.236], ["O", 0.8111, 0.8221, 0.9572], ["O", 0.8661, 0.1078, 0.8279], ["O", 0.2784, 0.3973, 0.5005], ["O", 0.2524, 0.1552, 0.5856], ["O", 0.4585, 0.3473, 0.3276], ["Ta", 0.5374, 0.4034, 0.1642], ["O", 0.0411, 0.1095, 0.3284], ["Ta", 0.7869, 0.2434, 0.2658], ["Lu", 0.3665, 0.5182, 0.3915], ["O", 0.3859, 0.6981, 0.6881], ["Ta", 0.3304, 0.9628, 0.2637], ["O", 0.0531, 0.7805, 0.436], ["Ta", 0.3048, 0.7465, 0.564], ["O", 0.6492, 0.9755, 0.085], ["O", 0.0659, 0.9891, 0.5529], ["O", 0.4363, 0.5688, 0.9555], ["Ta", 0.7059, 0.8091, 0.1024], ["O", 0.6583, 0.8228, 0.2598], ["O", 0.0383, 0.7705, 0.9968], ["Ta", 0.1683, 0.812, 0.0939], ["O", 0.4203, 0.7052, 0.4435], ["O", 0.8329, 0.7141, 0.1392], ["O", 0.6776, 0.3922, 0.2957], ["O", 0.1589, 0.7644, 0.6528], ["O", 0.2222, 0.6287, 0.4792], ["O", 0.7425, 0.9232, 0.7804], ["O", 0.9611, 0.0001, 0.0189], ["Ta", 0.0169, 0.0783, 0.1561], ["O", 0.9716, 0.3398, 0.9295], ["O", 0.3234, 0.9106, 0.5548], ["Ta", 0.7041, 0.9516, 0.6301], ["O", 0.193, 0.4214, 0.001], ["O", 0.4819, 0.1108, 0.9573], ["O", 0.9402, 0.5264, 0.0641], ["O", 0.2779, 0.7082, 0.0264], ["O", 0.2286, 0.5484, 0.2684], ["O", 0.3769, 0.3302, 0.6922], ["O", 0.753, 0.1017, 0.6177], ["O", 0.6081, 0.7041, 0.0438]]}, "structure_after_r2scan": {"lattice_angstrom": [[11.741, 0.102, 0.154], [0.102, 11.568, -0.279], [0.154, -0.279, 11.46]], "sites_fractional": [["Lu", 0.9502, 0.4063, 0.5182], ["O", 0.4743, 0.1113, 0.2635], ["Ta", 0.2152, 0.3188, 0.6278], ["O", 0.6287, 0.6161, 0.379], ["Ta", 0.5226, 0.373, 0.6671], ["O", 0.976, 0.8934, 0.7549], ["O", 0.6057, 0.2464, 0.7205], ["Ta", 0.3862, 0.0453, 0.6231], ["O", 0.4033, 0.9931, 0.1076], ["O", 0.3765, 0.8586, 0.8895], ["O", 0.6098, 0.3185, 0.5136], ["Ta", 0.6032, 0.5782, 0.916], ["O", 0.8258, 0.3333, 0.1235], ["O", 0.5807, 0.4712, 0.7836], ["O", 0.6349, 0.465, 0.0466], ["Ta", 0.8402, 0.4109, 0.9867], ["Ta", 0.1161, 0.6286, 0.352], ["Ta", 0.6567, 0.4756, 0.4518], ["Lu", 0.3098, 0.5294, 0.101], ["Ta", 0.1342, 0.2871, 0.9538], ["O", 0.8457, 0.8762, 0.5581], ["O", 0.9757, 0.6768, 0.6214], ["O", 0.8635, 0.305, 0.6495], ["O", 0.7567, 0.3252, 0.873], ["O", 0.4578, 0.1494, 0.5113], ["O", 0.7751, 0.5694, 0.9155], ["O", 0.2591, 0.0665, 0.3663], ["O", 0.9908, 0.6079, 0.8371], ["O", 0.5165, 0.5016, 0.5509], ["Ta", 0.565, 0.768, 0.39], ["O", 0.2084, 0.9445, 0.0153], ["O", 0.1651, 0.2966, 0.7904], ["Ta", 0.9978, 0.8341, 0.5784], ["Ta", 0.0957, 0.6154, 0.7165], ["O", 0.0557, 0.9233, 0.1862], ["O", 0.633, 0.8227, 0.519], ["O", 0.0111, 0.5251, 0.3892], ["Ta", 0.3715, 0.6998, 0.8685], ["Ta", 0.5482, 0.0922, 0.1003], ["O", 0.4142, 0.3638, 0.0855], ["Ta", 0.7692, 0.2222, 0.7362], ["O", 0.2539, 0.165, 0.9616], ["O", 0.3353, 0.0449, 0.7758], ["Ta", 0.1216, 0.1104, 0.4565], ["O", 0.1027, 0.6888, 0.2015], ["O", 0.6144, 0.2361, 0.1408], ["O", 0.2327, 0.623, 0.8044], ["O", 0.0704, 0.1943, 0.0845], ["O", 0.8828, 0.3031, 0.3731], ["Ta", 0.8729, 0.9513, 0.8642], ["O", 0.1002, 0.4635, 0.6453], ["O", 0.534, 0.9877, 0.6449], ["O", 0.5409, 0.698, 0.8338], ["O", 0.8504, 0.1101, 0.1997], ["O", 0.0837, 0.2631, 0.5244], ["Ta", 0.5347, 0.2158, 0.391], ["O", 0.7845, 0.4973, 0.5295], ["O", 0.6811, 0.16, 0.3511], ["O", 0.464, 0.5433, 0.2238], ["Ta", 0.3329, 0.0232, 0.9446], ["Ta", 0.9119, 0.6719, 0.9824], ["O", 0.4661, 0.9034, 0.3581], ["O", 0.2719, 0.8468, 0.2298], ["O", 0.8103, 0.8155, 0.9466], ["O", 0.8459, 0.1062, 0.8207], ["O", 0.287, 0.3918, 0.5086], ["O", 0.2496, 0.1532, 0.587], ["O", 0.4647, 0.3475, 0.3301], ["Ta", 0.5374, 0.4058, 0.1647], ["O", 0.0441, 0.1159, 0.3202], ["Ta", 0.787, 0.2544, 0.263], ["Lu", 0.3718, 0.5133, 0.4026], ["O", 0.3851, 0.7128, 0.6885], ["Ta", 0.3579, 0.9721, 0.2718], ["O", 0.0635, 0.7758, 0.4328], ["Ta", 0.3018, 0.754, 0.5687], ["O", 0.6618, 0.9779, 0.0814], ["O", 0.0622, 0.9916, 0.539], ["O", 0.4366, 0.5688, 0.9586], ["Ta", 0.7098, 0.8133, 0.1049], ["O", 0.6535, 0.82, 0.2613], ["O", 0.0404, 0.7669, 0.9936], ["Ta", 0.1563, 0.8101, 0.1014], ["O", 0.4184, 0.705, 0.4422], ["O", 0.8404, 0.7289, 0.1357], ["O", 0.677, 0.3936, 0.3004], ["O", 0.1576, 0.7762, 0.656], ["O", 0.2243, 0.6249, 0.4909], ["O", 0.7275, 0.9189, 0.7772], ["O", 0.9446, 0.0049, 0.0017], ["Ta", 0.9996, 0.0699, 0.15], ["O", 0.9749, 0.3372, 0.9319], ["O", 0.3199, 0.9167, 0.5491], ["Ta", 0.6984, 0.945, 0.6257], ["O", 0.1901, 0.4159, 0.0206], ["O", 0.4876, 0.1029, 0.9545], ["O", 0.935, 0.5346, 0.0562], ["O", 0.2746, 0.7049, 0.0224], ["O", 0.24, 0.5329, 0.2806], ["O", 0.3745, 0.3339, 0.7001], ["O", 0.7438, 0.0933, 0.6103], ["O", 0.6135, 0.7083, 0.0452]]}, "run_times": ["r²SCAN and HSE06 on the channel's crystal in our DFT code (4 atoms): 11 s on 16 vCPUs (Intel Xeon).", "melt, quench and vibrations of the glass with PET-MAD, 6 runs (102 atoms): 1,848 to 4,160 s each on 4 vCPUs (AMD EPYC).", "r²SCAN relaxation of the glass in our DFT code, 6 runs (102 atoms): 271 to 751 s each on 16 vCPUs (Intel Xeon).", "levels of the glass in our DFT code, once with HSE06 and twice with dielectric-dependent PBE0, 6 runs (102 atoms): 366 to 1,119 s each on 16 vCPUs (Intel Xeon).", "melt and quench of the insulator on the channel with PET-MAD, 10 runs (279 atoms): 1,160 to 2,276 s each on 16 vCPUs (AMD EPYC).", "r²SCAN relaxation of the stack in our DFT code, 10 runs (369 atoms): 397 to 1,451 s each on 16 vCPUs (Intel Xeon)."]}